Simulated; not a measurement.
{"formula": "SrY2Ir9", "space_group": "R-3m", "property": "Mössbauer parameters", "of": {"nucleus": "193Ir"}, "method": {"name": "r²SCAN", "program": "dft", "known_error": "These runs use's own PAW data, which differ from the ground state's."}, "notes": ["Spin–orbit coupling is left out, which can move the gradients at and beside Ir. In our tests it moved some heavy elements' by next to nothing, and Bi's in Bi₂Se₃ by over half."], "values": {"sites": {"Ir1": {"isomer_shift_mm_per_s": 0.91, "quadrupole_splitting_mm_per_s": -2.88, "Vzz_1e21_V_per_m2": -18.7, "asymmetry": 0, "Vzz_axis": "along c"}, "Ir2": {"isomer_shift_mm_per_s": 0.39, "quadrupole_splitting_mm_per_s": -2.82, "Vzz_1e21_V_per_m2": -18.3, "asymmetry": 0, "Vzz_axis": "along c"}, "Ir3": {"isomer_shift_mm_per_s": 1.1, "quadrupole_splitting_mm_per_s": -2.58, "Vzz_1e21_V_per_m2": -16.5, "asymmetry": 0.33, "Vzz_axis": "at 33° to its shortest bond (to Ir)"}}, "mean_isomer_shift_mm_per_s": 0.92}, "structure": {"cell": {"a": 5.333, "c": 26.025}, "sites": [["Sr", "3a", 0, 0, 0], ["Y", "6c", 0, 0, 0.1387], ["Ir", "3b", 0, 0, 0.5], ["Ir", "6c", 0, 0, 0.3322], ["Ir", "18h", 0.1656, 0.8344, 0.4155]], "relaxed_in": "r²SCAN", "starting_structure": "a calculated one from the Alexandria database"}, "ground_state": {"method": "r²SCAN", "program": "dft", "energy_above_hull_meV_per_atom": 23, "magnetic_order": "none"}, "notes_on_the_results": {"notes": ["The parameters are for atoms at rest. Velocities are for the γ ray of 73 keV. The splitting has the sign of eQVzz, for the ground level's tabulated quadrupole moment Q of +751 mb (Stone, IAEA, INDC(NDS)-0833, 2021). A site's number counts its element's sites in the structure's order.", "By Löwdin's projections in the DFT code, Ir1's d orbitals hold 7.96 electrons, and dxy + dx²−y² − (dxz + dyz)/2 − dz² is +0.24, with z along the axis of Vzz; Ir2's d orbitals hold 7.96 electrons, and dxy + dx²−y² − (dxz + dyz)/2 − dz² is +0.35, with z along the axis of Vzz; Ir3's d orbitals hold 7.93 electrons, and dxy + dx²−y² − (dxz + dyz)/2 − dz² is +0.24, with z along the axis of Vzz. These counts move charge from anions to cations, so they compare only between sites with like neighbours, and to about 0.03 electron. A positive imbalance makes Vzz more positive, but uneven p orbitals, which aren't counted, often outweigh it.", "The isomer shift is against Ir metal, from the density at the nucleus by a straight line that is fitted to the measured shifts of 7 sites. So few sites make the known error itself unsure, and five of them are complex ions, which we calculated in salts of our own choice."]}, "run_times": {"this_property": ["r²SCAN single point with electric field gradients (12 atoms, 864 k-points): 3.3 min on 4 vCPUs (Intel Xeon).", "r²SCAN single point with electric field gradients on a coarser k-mesh as a check (12 atoms, 500 k-points): 25 s on 4 vCPUs (Intel Xeon).", "r²SCAN single point (12 atoms, 500 k-points): 42 s on 4 vCPUs (AMD EPYC).", "Together these used 18 vCPU-minutes."]}}